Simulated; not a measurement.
{"formula": "In2Se2S", "space_group": "C2/m", "property": "point defect", "of": {"defect": "Se on In's site", "site": ["In", "4i", 0.1189, 0, 0.4444]}, "method": {"name": "HSE06 supercell at one k-point, with the atoms held where r²SCAN+rVV10 left them after a search in PBEsol, and corrected for its size", "program": "VASP 6.6.1, with our DFT code for the band gap and the permittivities, and pydefect 0.10.1 for the correction"}, "notes": ["Charges from +3 to −1 were calculated, in a supercell of 50 atoms whose images lie 10.4 Å apart. There, at one mean-value k-point, away from Γ, VASP relaxed 19 defect structures with PBEsol, and then, with r²SCAN+rVV10, the best at each charge that the defect held. A relaxation stops, often at its first step in the second functional, once it is predicted to gain under 4 meV more in the first or 8 meV in the second, and that gain is counted. One that runs out of steps may have up to 50 meV left. The size correction (after Kumagai and Oba) uses a static permittivity of 8.2 to 15.2 by axis. Of two sites it is on the one that is lowest at a charge of +3, by 0.10 eV in PBEsol. Its other charges were started only there, and on another site its levels may differ.", "Only the nearest neighbours are listed, so longer bonds may be left out.", "The remaining notes are on the crystal's structure and ground state.", "The gap in r²SCAN+rVV10 is typically 20 to 30% too narrow, by our tests."], "caution": "Some of these results are doubtful; see the notes after them.", "structure": {"cell": {"a": 20.118, "b": 3.967, "c": 6.797, "beta": 88.14}, "sites": [["In", "4i", 0.1189, 0, 0.4444], ["In", "4i", 0.3357, 0, -0.0011], ["Se", "4i", 0.1009, 0, 0.8141], ["Se", "4i", 0.4396, 0, 0.7226], ["S", "4i", 0.2209, 0, 0.2099]], "relaxed_in": "r²SCAN+rVV10", "starting_structure": "a calculated one from the Alexandria database"}, "values": {"host_band_gap_eV": 1.99, "stable_charges": [1, 0, -1], "transition_levels": [{"charges": "+1/0", "above_valence_band_eV": 1.1, "below_conduction_band_eV": 0.89}, {"charges": "0/-1", "above_valence_band_eV": 1.17, "below_conduction_band_eV": 0.82}]}, "ground_state": {"method": "r²SCAN+rVV10", "program": "our DFT code", "energy_above_hull_meV_per_atom": 45, "magnetic_order": "none"}, "notes_on_the_results": {"notes": ["The perfect crystal gains by a distortion that a defect or a carrier set off in another calculation, so it is probably unstable at 0 K, and these numbers are for the undistorted form.", "VASP then ran HSE06 on three of the defect's structures and on the perfect cell, with the atoms held. Those are the states that were stable in r²SCAN or might become so, and the hybrid hasn't tested any other charge. The valence-band top is the perfect cell's highest level, moved by r²SCAN's step from its k-point to the true top, and the gap of 2.0 eV is HSE06's by our DFT code.", "As the Fermi level rises through the gap, the defect's charge goes from +1 to 0, then −1. (+1/0) lies 1.10 eV above the valence-band top and 0.89 eV below the conduction-band bottom. (0/−1) lies 1.17 eV above the valence-band top and 0.82 eV below the conduction-band bottom.", "Counting from the valence-band top, the study from r²SCAN+rVV10's energies, in the same gap, has (+1/0) at 0.98 eV; (0/−1) at 1.17 eV.", "At a charge of +1, it has 3 Se at 2.38 to 2.42 Å, where In had 3 Se at 2.53 to 2.59 Å and 1 S at 2.56 Å (of which 1 S is now 2.93 Å away), and lies 0.4 Å off the site. At a charge of 0, with one unpaired electron and 89% of the atoms' spin on two Se, it has 2 Se at 2.39 Å and 1 S at 2.84 Å, where In had 3 Se at 2.53 to 2.59 Å and 1 S at 2.56 Å (of which 1 Se is now 3.01 Å away), and lies 0.7 Å off the site. At a charge of −1, it has 2 Se at 2.39 to 2.41 Å and 1 S at 2.76 Å, where In had 3 Se at 2.53 to 2.59 Å and 1 S at 2.56 Å (of which 1 Se is now 3.57 Å away), and lies 1.0 Å off the site.", "The charge 0 is stable by only 0.03 eV, which is within this method's error, so it may not be stable at all.", "The remaining notes are on the crystal's structure and ground state.", "The crystal's relaxation moved far from the starting structure."], "on_the_method": {"known_error": "This sort of defect wasn't checked systematically, but donors' levels deeper than 0.1 eV were 0.3 eV from measured ones on average, and anion vacancies' 0.5 eV."}}, "run_times": {"this_property": ["Our DFT code, r²SCAN single point, 2 runs (10 atoms): 8 s (36 k-points) and 16 s (144 k-points) on 4 vCPUs (AMD EPYC).", "Our DFT code, r²SCAN single point with band energies (10 atoms, 36 k-points, bands at 99 k-points): 9 s on 16 vCPUs (AMD EPYC).", "Our DFT code, r²SCAN single point with band energies, 2 runs (10 atoms, 36 k-points): 8 s (bands at 15 k-points) and 17 s (bands at 59 k-points) on 4 vCPUs (AMD EPYC).", "Our DFT code, HSE06 single point with band energies (10 atoms, 36 k-points, bands at 6 k-points): 94 s on 16 vCPUs (Intel Xeon).", "Our DFT code, r²SCAN single point with band energies (10 atoms, 100 k-points, bands at 4 k-points): 13 s on 4 vCPUs (Intel Xeon).", "Our DFT code, r²SCAN DFPT Γ-point phonons, permittivity and Born charges with their ground state (10 atoms, 60 k-points, 240-point k-mesh for the density and further k-points of its own for the field's response): 96 s on 16 vCPUs (Intel Xeon).", "pydefect, finite-size charge corrections, 20 runs: 2 to 4 s each on 4 vCPUs, summing to 55 s.", "Its runs, timed or not, include those on the perfect crystal, and the semilocal search for the defect's structures."]}}